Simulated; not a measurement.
{"formula": "SrAl2B28", "space_group": "P1", "property": "refractive index and optical absorption", "method": {"name": "r²SCAN by independent particles, moved to HSE06's gap, without excitons, local fields, phonons or spin–orbit coupling", "program": "dft", "known_error": "In our tests on 54 crystals with direct gaps over 1.2 eV, it missed the refractive index measured below the gap by 3% on average, while Abbe numbers were about a quarter too high, and absorption near the edge was often only half the measured."}, "notes": ["The onsets share the error of HSE06's gap. In our tests on 150 semiconductors to which it gave 1 to 4 eV, HSE06 missed the measured gap by 0.3 eV on average, and was up to about 1 eV too narrow in ionic ones.", "Coordinates of k are in the reciprocal axes of the conventional cell."], "values": {"refractive_index_at_long_wavelengths": 2.97, "electronic_permittivity": 8.83, "refractive_index_at_589_nm": 3.17, "refractive_index_at_589_nm_by_polarisation": {"at 43° from c": 3.15, "at 40° from b": 3.15, "at 43° from a": 3.21}, "birefringence_at_long_wavelengths": 0.079, "birefringence_at_589_nm": 0.066, "abbe_number": null, "onset_of_direct_absorption_at_1_per_μm_eV": 1.81, "onset_above_band_gap_eV": 0.38, "onset_of_direct_absorption_at_10_per_μm_eV": 3.34, "direct_absorption_at_589_nm_per_μm": 4.1, "efficiency_of_an_ideal_solar_cell_0.5_μm_thick_by_direct_absorption_percent": 22.2}, "structure": {"cell": {"a": 7.274, "b": 7.278, "c": 10.983, "alpha": 103.58, "beta": 100.69, "gamma": 111.15}, "sites": [["Sr", "1a", 0.0007, 0.0016, 0.0015], ["Sr", "1a", 0.2049, 0.4662, 0.2649], ["Al", "1a", 0.5605, 0.1774, 0.6153], ["Al", "1a", 0.5871, 0.4731, 0.8855], ["Al", "1a", 0.6277, 0.7744, 0.1527], ["Al", "1a", 0.9362, 0.5206, 0.5802], ["B", "1a", 0.004, 0.864, 0.494], ["B", "1a", 0.2003, 0.5985, 0.7734], ["B", "1a", 0.2033, 0.251, 0.4364], ["B", "1a", 0.2047, 0.0905, 0.2745], ["B", "1a", 0.2051, 0.7575, 0.9335], ["B", "1a", 0.2202, 0.3606, 0.7958], ["B", "1a", 0.2214, 0.1106, 0.5482], ["B", "1a", 0.2253, 0.6162, 0.0488], ["B", "1a", 0.2329, 0.371, 0.9647], ["B", "1a", 0.2326, 0.8653, 0.2986], ["B", "1a", 0.2415, 0.8696, 0.465], ["B", "1a", 0.3505, 0.6074, 0.9261], ["B", "1a", 0.3588, 0.11, 0.4241], ["B", "1a", 0.3709, 0.2804, 0.7076], ["B", "1a", 0.373, 0.6788, 0.6789], ["B", "1a", 0.3774, 0.5194, 0.525], ["B", "1a", 0.3812, 0.0209, 0.0238], ["B", "1a", 0.3825, 0.7921, 0.2101], ["B", "1a", 0.3839, 0.1812, 0.1856], ["B", "1a", 0.4043, 0.2853, 0.0506], ["B", "1a", 0.409, 0.7864, 0.5484], ["B", "1a", 0.515, 0.5195, 0.6769], ["B", "1a", 0.5178, 0.0226, 0.1791], ["B", "1a", 0.5616, 0.1891, 0.9662], ["B", "1a", 0.5643, 0.9407, 0.719], ["B", "1a", 0.5681, 0.4436, 0.2204], ["B", "1a", 0.5715, 0.18, 0.807], ["B", "1a", 0.5725, 0.697, 0.4687], ["B", "1a", 0.5858, 0.6902, 0.3126], ["B", "1a", 0.6112, 0.7773, 0.9566], ["B", "1a", 0.6274, 0.7715, 0.7975], ["B", "1a", 0.6297, 0.0234, 0.0473], ["B", "1a", 0.634, 0.286, 0.4588], ["B", "1a", 0.6309, 0.5262, 0.5488], ["B", "1a", 0.6367, 0.2741, 0.2999], ["B", "1a", 0.6789, 0.441, 0.0904], ["B", "1a", 0.6896, 0.9474, 0.5892], ["B", "1a", 0.7935, 0.1777, 0.2169], ["B", "1a", 0.7946, 0.6863, 0.7193], ["B", "1a", 0.8219, 0.6728, 0.0613], ["B", "1a", 0.8163, 0.2829, 0.0811], ["B", "1a", 0.8185, 0.4437, 0.2433], ["B", "1a", 0.8217, 0.9487, 0.7427], ["B", "1a", 0.8276, 0.1883, 0.5559], ["B", "1a", 0.8253, 0.7878, 0.5862], ["B", "1a", 0.8412, 0.3585, 0.8388], ["B", "1a", 0.848, 0.8559, 0.345], ["B", "1a", 0.9657, 0.6011, 0.8037], ["B", "1a", 0.9645, 0.0922, 0.3029], ["B", "1a", 0.9746, 0.6011, 0.9693], ["B", "1a", 0.9752, 0.1016, 0.4708], ["B", "1a", 0.9753, 0.3525, 0.7203], ["B", "1a", 0.9804, 0.8501, 0.2223], ["B", "1a", 0.9944, 0.213, 0.8314], ["B", "1a", 0.9938, 0.3737, 0.9907], ["B", "1a", 0.9991, 0.7096, 0.3344]], "relaxed_in": "r²SCAN", "starting_structure": "a guess, made by putting other elements into another crystal's structure, and relaxing or resizing it with learned potentials"}, "ground_state": {"method": "r²SCAN", "program": "dft", "energy_above_hull_meV_per_atom": 4, "magnetic_order": "none"}, "notes_on_the_results": {"notes": ["Every transition is moved up by 0.41 eV, which makes the least direct gap 1.49 eV, as in HSE06. The band gap in HSE06 is 1.43 eV, and without phonons nothing is absorbed between the two. The calculated cell is nearly 2 copies of a smaller one, whose bands it folds together, so the least direct gap here may be an indirect gap of that smaller cell.", "The transition across r²SCAN's least direct gap, at the zone-boundary point k = (0, 0.5, −0.5) in this cell's folded zone, is weak: its Kane energy 2|p|²/m is 0.04 eV, as a mean over polarisations. The first transition at that point whose mean Kane energy is 1 eV or more lies 2.22 eV higher.", "Direct absorption that is under 1 per μm, but can still matter in a thick piece, begins at the least direct gap of 1.49 eV.", "Some polarisation reaches 1 per μm at 1.73 eV, and at 1.86 eV all of them do, a spread of 0.13 eV. The first polarisation lies at 46° from b and the last at 47° from b, 88° apart.", "Up to 8 eV, the mean ε₂, smoothed by 0.1 eV, has peaks of 1.2 at 2.1 eV and 14 at 7.2 eV.", "Light of 589 nm lies above the direct gap, so the index there is the real part of a complex one, which we haven't tested and which can change fast with the wavelength. The mean index doesn't rise from 656 nm to 486, where it is 3.25 and 3.22, so it has no Abbe number.", "Sunlight (AM1.5G) offers 31.8 mA/cm² above the band gap of 1.43 eV, of which a film 500 nm thick on a mirror, with no reflection at its front, absorbs 21.5 by direct transitions. With only the radiative loss of a perfect absorber with that gap, a film's efficiency would be 22.2%.", "The remaining notes are on the crystal's structure and ground state.", "At its size, the gap in r²SCAN is typically 20 to 40% too narrow, by our tests, and can be under half the real one."]}, "run_times": {"this_property": ["HSE06 single point with band energies (62 atoms, 36 k-points, bands at 6 k-points): 2.0 min on 32 vCPUs (Intel Xeon).", "r²SCAN single point with independent-particle optics (62 atoms, 48 k-points, 244 bands, k·p interpolation between the k-points): 2.3 min on 16 vCPUs (Intel Xeon).", "r²SCAN single point with independent-particle optics (62 atoms, 48 k-points, 1 k-point for the optics, 82 empty bands): 73 s on 16 vCPUs (Intel Xeon).", "Together these used 2.0 vCPU-hours."]}}